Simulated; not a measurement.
{"formula": "C9H11N3O2", "space_group": "Cc", "property": "Bader charges", "method": {"name": "r²SCAN+rVV10, with Bader's analysis of the density", "program": "our DFT code", "known_error": "In our tests on over 100 crystals, our DFT code's and VASP's mean charges of an element differed by 0.01 e in the median, and by about 0.3 e at most, in perchlorates, where our DFT code's match a calculation with all the electrons."}, "notes": ["Sites are numbered by element in the order of the structure's list, and are given only where an element's atoms differ by 0.05 e or more.", "A Bader charge is not an oxidation state: in a salt it's usually smaller, and in an alloy it also counts how the atoms share the space.", "Our own script averages the atoms' charges, and gives any maximum of the density on a bond between two like atoms of a non-metal or metalloid to those atoms.", "The remaining notes are on the crystal's structure and ground state.", "In a crystal of molecules, the gap in r²SCAN+rVV10 was typically 35 to 45% narrower than by G₀W₀ in our tests."], "structure": {"cell": {"a": 8.68, "b": 19.217, "c": 6.824, "beta": 127.75}, "sites": [["C", "4a", 0, 0.0704, 0], ["C", "4a", -0.0019, 0.1262, 0.8448], ["C", "4a", 0.0063, 0.231, 0.5619], ["C", "4a", 0.0376, 0.3524, 0.4702], ["C", "4a", 0.0744, 0.1133, 0.7177], ["C", "4a", 0.0791, 0.1646, 0.5786], ["C", "4a", 0.0844, 0.3798, 0.7007], ["C", "4a", 0.4195, 0.3081, 0.3188], ["C", "4a", 0.4199, 0.2563, 0.1766], ["H", "4a", 0.0117, 0.4044, 0.0374], ["H", "4a", 0.0209, 0.2674, 0.2862], ["H", "4a", -0.0875, 0.0849, 0.059], ["H", "4a", 0.0568, 0.4853, 0.3978], ["H", "4a", 0.1489, 0.0601, 0.1659], ["H", "4a", 0.1362, 0.0627, 0.7334], ["H", "4a", 0.1452, 0.154, 0.4886], ["H", "4a", 0.1661, 0.348, 0.8675], ["H", "4a", 0.3505, 0.2976, 0.4053], ["H", "4a", 0.3502, 0.2068, 0.1521], ["H", "4a", 0.4412, 0.4782, 0.396], ["O", "4a", 0.093, 0.4641, 0.9265], ["O", "4a", 0.4777, 0.1328, 0.6042], ["N", "4a", 0.0222, 0.2825, 0.4292], ["N", "4a", 0.025, 0.398, 0.3207], ["N", "4a", 0.0314, 0.4421, 0.697]], "relaxed_in": "r²SCAN+rVV10", "starting_structure": "a measured one from the Crystallography Open Database"}, "values": {"mean_charges_e": {"C": 0.23, "H": 0.2, "O": -0.8, "N": -0.87}, "charges_of_unlike_sites_e": {"C1": -0.02, "C2": 0.0, "C3": 0.37, "C4": 1.18, "C5": -0.03, "C6": -0.04, "C7": 0.67, "C8": -0.05, "C9": -0.03, "H1": 0.64, "H2": 0.45, "H3": 0.03, "H4": 0.64, "H5": 0.03, "H6": 0.07, "H7": 0.07, "H8": 0.12, "H9": 0.03, "H10": 0.07, "H11": 0.04, "N1": -1.32, "N2": -0.68, "N3": -0.62}, "mean_basin_volumes_Å3": {"C": 9.7, "H": 5.5, "O": 15.7, "N": 13.8}}, "ground_state": {"method": "r²SCAN+rVV10", "program": "our DFT code", "energy_above_hull_meV_per_atom": 320, "magnetic_order": "none"}, "notes_on_the_results": {"notes": ["The remaining notes are on the crystal's structure and ground state.", "Its volume ends 8% smaller than in the measured structure from which it began. The calculation leaves out thermal and zero-point expansion."]}, "run_times": {"this_property": ["Our DFT code, r²SCAN+rVV10 single point with Bader charges (50 atoms, 90 k-points): 35 s on 16 vCPUs (AMD EPYC)."]}}